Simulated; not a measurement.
{"formula": "Mg2HfNb3N6", "space_group": "C2/m", "property": "electric field gradients and quadrupole couplings", "method": {"name": "r²SCAN", "program": "dft", "known_error": "In our tests on 74 crystals, 83 quadrupole couplings of various elements lay typically 10% from the measured ones, and within 25% four times in five, though small ones can be far off."}, "notes": ["The gradients are for atoms at rest. Vzz is the tensor's principal value of largest size. A coupling is the size of eQVzz/h, for the isotope's tabulated quadrupole moment Q (Stone, IAEA, INDC(NDS)-0833, 2021). A site's number counts its element's sites in the structure's order.", "Spin–orbit coupling is left out, which can move the gradients at and beside Hf. In our tests it moved some heavy elements' by next to nothing, and Bi's in Bi₂Se₃ by over half."], "caution": "Some of these results are doubtful; see the notes after them.", "values": {"sites": {"Mg": {"Vzz_1e21_V_per_m2": -0.33, "asymmetry": 0.08, "isotope": "25Mg", "quadrupole_coupling_size_MHz": 1.57, "highest_NQR_line_MHz": 0.471}, "Hf": {"Vzz_1e21_V_per_m2": 6.37, "asymmetry": 0.5, "isotope": "177Hf", "quadrupole_coupling_size_MHz": 519, "highest_NQR_line_MHz": 108}, "Nb1": {"Vzz_1e21_V_per_m2": 2.66, "asymmetry": 0.68, "Vzz_axis": "along a", "isotope": "93Nb", "quadrupole_coupling_size_MHz": 20.6, "highest_NQR_line_MHz": 3.3}, "Nb2": {"Vzz_1e21_V_per_m2": -3.68, "asymmetry": 0.68, "Vzz_axis": "at 45° to its shortest bond (to N)", "isotope": "93Nb", "quadrupole_coupling_size_MHz": 28.5, "highest_NQR_line_MHz": 4.56}, "N1": {"Vzz_1e21_V_per_m2": -1.27, "asymmetry": 0.47, "isotope": "14N", "quadrupole_coupling_size_MHz": 0.626, "highest_NQR_line_MHz": 0.543}, "N2": {"Vzz_1e21_V_per_m2": -1.68, "asymmetry": 0.15, "isotope": "14N", "quadrupole_coupling_size_MHz": 0.832, "highest_NQR_line_MHz": 0.654}}}, "structure": {"cell": {"a": 5.326, "b": 9.225, "c": 5.479, "beta": 108.42}, "sites": [["Mg", "4g", 0, 0.3349, 0], ["Hf", "2a", 0, 0, 0], ["Nb", "2d", 0, 0.5, 0.5], ["Nb", "4h", 0, 0.1827, 0.5], ["N", "4i", 0.2485, 0, 0.7398], ["N", "8j", 0.2478, 0.1679, 0.2418]], "relaxed_in": "r²SCAN", "starting_structure": "a calculated one from the Alexandria database"}, "ground_state": {"method": "r²SCAN", "program": "dft", "energy_above_hull_meV_per_atom": 86, "magnetic_order": "none"}, "notes_on_the_results": {"notes": ["By Löwdin's projections, Nb1's d orbitals hold 3.82 electrons, and dxy + dx²−y² − (dxz + dyz)/2 − dz² is +0.29, with z along the axis of Vzz; Nb2's d orbitals hold 3.83 electrons, and dxy + dx²−y² − (dxz + dyz)/2 − dz² is −0.06, with z along the axis of Vzz. These counts move charge from anions to cations, so they compare only between sites with like neighbours, and to about 0.03 electron. A positive imbalance makes Vzz more positive, but uneven p orbitals, which aren't counted, often outweigh it.", "At Mg, Hf, N1 and N2, a coarser mesh of k-points may change the gradient by up to a quarter, or by 0.04 × 10²¹ V/m² where it is small."]}, "run_times": {"this_property": ["r²SCAN single point with electric field gradients, 2 runs (12 atoms): 16 s (800 k-points) and 25 s (1,584 k-points) on 16 vCPUs.", "r²SCAN single point (12 atoms, 800 k-points): 21 s on 16 vCPUs (Intel Xeon).", "Together these used 17 vCPU-minutes."]}}